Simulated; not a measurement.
{"property": "capture of carriers at a defect's level", "host": "diamond", "formula": "C", "space_group": "Fd-3m", "defect": "Hg on a site of C", "symbol": "Hg_C", "level": "(-1/-2)", "series": ["Capture at the levels of Hg_C in diamond", "Capture at the (-1/-2) level of Hg_C in diamond, alone and with a neighbouring defect", "Capture at the (-1/-2) level of defects on a site of C in diamond", "Capture at the (-1/-2) level of Hg on a group-IV site, in several hosts"], "method": "Every value is calculated by DFT, and not measured, in our plane-wave PAW DFT code. Each is under its method's name: the screened hybrid HSE06; DD-r²SCAN, which is r²SCAN with a share of 1/ε∞ = 0.173 of unscreened exact exchange; the middle-range hybrid HISS; or plain r²SCAN, whose gap is too narrow. The cell has 216 sites, on r²SCAN's lattice, with a shifted 2×2×2 k-mesh and smooth cutoffs centred on 390 eV (HSE06, DD-r²SCAN, HISS and r²SCAN). Each charge's start came from a search of many sites, shapes and spins in r²SCAN and HSE06. HSE06 relaxed those starts. To find two states that a downhill path joins, one charge's structure is then given the other charge and relaxed. Each method relaxed both states at those spins, and followed each along the line through the minima, with closed shells kept unpolarised. Lower electronic states were searched for at both minima's structures, and not at the other points. The points take a looser SCF tolerance than the default, which moved a test's energy by under 0.2 meV. Where the carrier leaves its orbital on the defect, the difference of the two curves is extended as a straight line. Levels have Kumagai and Oba's correction (Phys. Rev. B 89, 195205), and count from that method's own band edges. Cross-sections follow Alkauskas, Yan and Van de Walle (Phys. Rev. B 90, 075202), on each method's anharmonic curves. All take HSE06's electron–phonon coupling with the bands within 26 meV of the edge, uncorrected for the cell's charge, and a point charge's Sommerfeld factor at HSE06's harmonic mean mass. That analysis is by our own code. There is no spin–orbit coupling, dispersion term, vibrational entropy or narrowing of the gap by vibrations.", "lab_check": {"result": "This kind missed most of the marks that were set before it was compared with measurements. Only its levels passed. The figures are HSE06's, mostly for Si, Ge and GaN, and no gate oxide or silicon nitride was checked.", "levels": "Passed in HSE06 and DD-r²SCAN, and missed in the other two. 55 of 57 were found, and missed by 0.13 eV on average (10% of the gap), and by up to 0.67. DD-r²SCAN's missed by 0.13, HISS's by 0.18 and r²SCAN's by 0.28. Differences within a host missed by 0.14 eV, which is 90% of their mean size, though those over 0.2 eV had the right sign in 93% of pairs. The only three in oxides (Ga₂O₃ and ZnO) were all about 0.4 eV too shallow (34 to 71% of their depth). HSE06's gaps of GaN and AlN are 8% too narrow, and the other hybrids' 5 to 16% too wide. Oxides' gaps may be further off.", "relaxation_energies": "Missed. 20 were too large by 0.17 eV on average (53% of the measured mean), as an offset and not a factor, and the other hybrids' were larger still. In GaN about 0.07 eV of that comes from how the measured ones are defined. Changes within a host were good to 28%, and those over 0.1 eV had the right sign in 96% of pairs. Ten phonon energies were 37% too low, largely as they leave out the ions beyond the cell.", "light": "Missed. All 16 energies were too low, by 0.45 eV on average (17%; DD-r²SCAN's missed by 12% and HISS's by 11%) and by up to 1.3 in ZnO, though changes over 0.2 eV within a host all had the right sign. Ten widths in GaN were within 11% on average, but their order was unreliable.", "cross_sections": "Missed badly. 30 of 44 got a value. The 16 that release under three times their relaxation energy were off by a median factor of 10, and by up to 10⁵. The other 14 were off by a median factor of about 6,000, and by up to 10¹⁰ or more, nearly all too low, as were all 7 at attractive centres.", "barriers": "Missed. The cross-sections' own had a value for only 11, which missed by 0.02 eV on average, or as much as their size. Of the 16 classical barriers on the curves, 8 were under 0.1 eV, and the rest were 0.12 to 2.3 eV. So a high barrier or a small cross-section here doesn't show that the real capture is slow."}, "known_error": "A random sample, of 69 levels of 25 defects, was repeated in HSE06 in a cell about twice as large, at one k-point. In gaps over 2 eV the levels moved by 0.3% of the gap on average, the relaxation energies by 1.5% of their mean and the barriers by 5% of theirs. In narrower gaps those were 1.3%, 7% and 27%, the last mostly in a few cases. Cross-sections typically moved under twofold, but at worst by over 10⁵ (in Ge). By the later, fuller set of those repeats, about one in nine distances between the minima, and one in seven Huang–Rhys factors, moved by 10% or more. Searching 26 crossings in all coordinates changed their barriers by about 20% of their mean, and lowered 5 by over 0.1 eV. In a small cell, VASP's HSE06 repeated 172 sums of the two relaxation energies to 0.3% of their mean in the wider gaps, and to 0.5% in the narrower. In one more it ended in another electronic state, and was 55% higher. A barrier that rests on an extended curve is rough. Searching 47 defects again, with three times the random moves, found a state that was over 0.1 eV lower at 5 of their 154 stable charges (3%), all in oxides.", "definitions": "Q is the mass-weighted distance along the straight line from the higher charge's minimum (x = 0) to the lower's (x = 1). A charge's relaxation energy is its energy at the other's structure above its own minimum. Its phonon energy is from the cell's curvature along Q about that minimum, and its Huang–Rhys factor counts the phonons in its relaxation. A barrier on the curves is the least classical energy at which the two states meet, with the carrier at its band's edge. Tunnelling or a crossing off the line can make a real activation energy far lower, and a repulsive centre's field adds to it. Marcus's is (released − λ)²/4λ, for the mean relaxation energy λ, where the two are within twofold. A capture is inverted if it releases more than the final charge's relaxation energy. Light's energies are vertical ones, between the level and that band's edge. They're given where they lie in the gap and both charges keep the carrier on the defect, and don't show that it glows. A width is at half height, for a Gaussian. It takes one vibration along the line for all those in the cell, and so is narrower than they would give wherever soft and stiff ones both take part. A cross-section is for direct capture by many phonons alone, into one final structure, and is the coefficient over √(3kT/m), with the density-of-states mass. It leaves out capture through excited or hydrogen-like states, other vibrations, Auger capture and light, so a real one can be far larger. The carrier is taken to be in its band, though many oxides trap holes by themselves. A host's atom between the sites, with an empty site beside it, has sometimes just swung aside by about 1 Å, with its bonds whole. A small v is a vacancy.", "notes_with_values_in_HSE06_unless_they_name_another_method": ["Some of these results are doubtful; see the notes after them."], "band_gap_eV": {"HSE06": 5.29, "DD-r²SCAN": 5.59, "HISS": 6.02, "r²SCAN": 4.36}, "level_above_valence_band_eV": {"HSE06": 3.76, "DD-r²SCAN": 3.95, "HISS": 4.14, "r²SCAN": 3.33}, "distance_between_the_minima_u½Å": {"HSE06": 0.86, "DD-r²SCAN": 0.85, "HISS": 0.87, "r²SCAN": 0.84}, "longest_move_of_an_atom_Å": {"HSE06": 0.05, "DD-r²SCAN": 0.05, "HISS": 0.05, "r²SCAN": 0.05}, "states": [{"charge": -1, "net_spin_μB": 1, "structure_in_HSE06": "One Hg lies on a 4-fold site of C, with 4 C at 1.92 to 1.95 Å.", "relaxation_energy_eV": {"HSE06": 0.12, "DD-r²SCAN": 0.12, "HISS": 0.13, "r²SCAN": 0.1}, "phonon_energy_meV": {"HSE06": 37, "DD-r²SCAN": 37, "HISS": 37, "r²SCAN": 36}, "Huang_Rhys_factor": {"HSE06": 3.2, "DD-r²SCAN": 3.3, "HISS": 3.4, "r²SCAN": 2.9}}, {"charge": -2, "net_spin_μB": 0, "structure_in_HSE06": "One Hg lies on a 4-fold site of C, with 4 C at 1.93 Å.", "relaxation_energy_eV": {"HSE06": 0.12, "DD-r²SCAN": 0.12, "HISS": 0.13, "r²SCAN": 0.11}, "phonon_energy_meV": {"HSE06": 37, "DD-r²SCAN": 37, "HISS": 37, "r²SCAN": 36}, "Huang_Rhys_factor": {"HSE06": 3.2, "DD-r²SCAN": 3.2, "HISS": 3.3, "r²SCAN": 3.0}}], "electron_capture": {"reaction": "Hg_C(-1) + e⁻ → Hg_C(-2)", "centre": "repulsive", "energy_released_eV": {"HSE06": 1.54, "DD-r²SCAN": 1.64, "HISS": 1.87, "r²SCAN": 1.03}, "barrier_on_the_curves_eV": {"HSE06": "over 2.5", "DD-r²SCAN": "over 2.5", "HISS": "over 2.5", "r²SCAN": "over 2.5"}, "Marcus's_barrier_eV": {"HSE06": "over 2.5", "DD-r²SCAN": "over 2.5", "HISS": "over 2.5", "r²SCAN": 1.99}, "emitted_light_eV": {"HSE06": 1.42, "DD-r²SCAN": 1.52, "HISS": 1.75, "r²SCAN": 0.92}, "its_width_at_0_K_eV": {"HSE06": 0.15, "DD-r²SCAN": 0.15, "HISS": 0.16, "r²SCAN": 0.14}, "absorbed_light_that_frees_the_carrier_eV": {"HSE06": 1.65, "DD-r²SCAN": 1.76, "HISS": 2.0, "r²SCAN": 1.13}, "doubts_on_the_cross_section": "In HSE06 the capture releases over three times its relaxation energy, where one vibration gives far too little, and other routes usually take over.", "direct_multiphonon_cross_section_at_300_K_cm²": {"HSE06": "under 1e-24", "DD-r²SCAN": "under 1e-24", "HISS": "under 1e-24", "r²SCAN": "under 1e-24"}, "in_HSE06": {"coupling_eV_per_u½Å": 0.016, "coupling_taken_at": "Hg_C(-1)", "Sommerfeld_factor_at_300_K": 0.00065}}, "hole_capture": {"reaction": "Hg_C(-2) + h⁺ → Hg_C(-1)", "centre": "attractive", "energy_released_eV": {"HSE06": 3.76, "DD-r²SCAN": 3.95, "HISS": 4.14, "r²SCAN": 3.33}, "barrier_rests_on_an_extended_curve_in": "HSE06, DD-r²SCAN, HISS and r²SCAN", "barrier_on_the_curves_eV": {"HSE06": "over 2.5", "DD-r²SCAN": "over 2.5", "HISS": "over 2.5", "r²SCAN": "over 2.5"}, "Marcus's_barrier_eV": {"HSE06": "over 2.5", "DD-r²SCAN": "over 2.5", "HISS": "over 2.5", "r²SCAN": "over 2.5"}, "emitted_light_eV": {"HSE06": 3.64, "DD-r²SCAN": 3.82, "HISS": 4.02, "r²SCAN": 3.23}, "its_width_at_0_K_eV": {"HSE06": 0.16, "DD-r²SCAN": 0.16, "HISS": 0.16}, "absorbed_light_that_frees_the_carrier_eV": {"HSE06": 3.87, "DD-r²SCAN": 4.07, "HISS": 4.27, "r²SCAN": 3.44}, "doubts_on_the_cross_section": "In HSE06 the capture releases over three times its relaxation energy, where one vibration gives far too little, and other routes usually take over. An attractive centre often captures much faster through its hydrogen-like states.", "direct_multiphonon_cross_section_at_300_K_cm²": {"HSE06": "under 1e-24", "DD-r²SCAN": "under 1e-24", "HISS": "under 1e-24", "r²SCAN": "under 1e-24"}, "in_HSE06": {"coupling_eV_per_u½Å": 0.0036, "coupling_taken_at": "Hg_C(-1)", "Sommerfeld_factor_at_300_K": 32.0}}, "agreement_between_methods": {"the_level_lies": {"in the gap's upper half": "HSE06, DD-r²SCAN, HISS and r²SCAN"}, "the_lower_barrier_on_the_curves_is": {"neither, within 0.05 eV or both too high": "HSE06, DD-r²SCAN, HISS and r²SCAN"}, "the_electron's_capture_is": {"inverted": "HSE06, DD-r²SCAN, HISS and r²SCAN"}, "the_hole's_capture_is": {"inverted": "HSE06, DD-r²SCAN, HISS and r²SCAN"}, "range_of_λ_among_the_hybrids_as_percent_of_its_mean": 8}, "atoms_in_HSE06": {"orbital_that_takes_the_carrier": "By Löwdin's projections at x = 0.5 and one k-point, which can make like atoms differ, it has 44% on C4 (mostly p), 14% on Hg1 (mostly d), 5% on C3 (mostly p) and 5% on C1 (mostly p), and 3% on the half of the atoms that is furthest from the defect.", "bonds_and_near_distances_that_change_most_Å_from_-1_to_-2": ["C5–C2 1.505 → 1.482", "C6–C3 1.505 → 1.482", "C7–C1 1.505 → 1.482", "C4–Hg1 1.952 → 1.930", "C10–C8 1.529 → 1.513", "C9–C11 1.528 → 1.513"], "columns": "atom | place at x = 0, in Å from the defect's middle | move to x = 1, in Å | moments at x = 0 and 1, in μB", "nearest_atoms": ["Hg1 | 0.00 0.00 0.00 | -0.03 -0.03 0.03 | 0.21 0.00", "C1 | 1.07 -1.17 -1.07 | 0.01 0.03 -0.01 | 0.03 0.00", "C2 | -1.18 1.07 -1.07 | 0.03 0.01 -0.01 | 0.04 0.00", "C3 | 1.07 1.07 1.18 | 0.01 0.01 -0.03 | 0.04 0.00", "C4 | -1.13 -1.13 1.13 | -0.02 -0.02 0.02 | 0.30 0.00", "C5 | -0.07 1.79 -1.79 | 0.01 0.01 -0.01 | 0.01 0.00", "C6 | 1.79 1.80 0.07 | 0.01 0.01 -0.01 | 0.01 0.00", "C7 | 1.80 -0.07 -1.80 | 0.01 0.01 -0.01 | 0.01 0.00", "C8 | -0.05 -1.85 1.85 | -0.02 -0.01 0.01 | 0.02 0.00", "C9 | -1.85 -1.85 0.05 | -0.01 -0.01 0.02 | 0.02 0.00", "C10 | -0.92 -2.74 2.74 | 0.00 -0.01 0.01 | 0.03 0.00", "C11 | -2.74 -2.74 0.92 | -0.01 -0.01 0.00 | 0.03 0.00"]}, "curves_in_HSE06": {"columns": "x | Q in u½Å | the cell's energy in eV above its own minimum, of Hg_C(-1) | of Hg_C(-2). Brackets mark a point that the curve leaves out, as one charge's electrons are changing their state there or before it, and a dash one that wasn't obtained.", "points": ["-4.68 | -4.02 | 2.605 | 3.556", "-3.45 | -2.96 | 1.403 | 2.183", "-2.26 | -1.94 | 0.600 | 1.183", "-1.09 | -0.93 | 0.139 | 0.493", "0.00 | 0.00 | 0.000 | 0.115", "0.25 | 0.21 | 0.007 | 0.065", "0.50 | 0.43 | 0.030 | 0.029", "0.75 | 0.64 | 0.067 | 0.007", "1.00 | 0.86 | 0.119 | 0.000", "2.10 | 1.80 | (0.209) | 0.145", "3.22 | 2.76 | – | 0.611", "4.32 | 3.70 | – | 1.411", "5.45 | 4.67 | – | 2.611"]}, "host_crystal": {"primitive_cell_Å": ["0.0000 1.7799 -1.7799", "-1.7799 -1.7799 0.0000", "0.0000 1.7799 1.7799"], "supercell_matrix": [[-3, 0, 3], [-3, 0, -3], [-3, -6, -3]], "nearest_image_Å": 10.7, "means_over_directions_in_r²SCAN": {"optical_permittivity": 5.78, "static_permittivity": 5.78}, "masses_of_one_band_and_valley_in_HSE06": {"electron": {"density_of_states": 0.48, "harmonic_mean": 0.37}, "hole": {"density_of_states": 0.61, "harmonic_mean": 0.33}}}, "notes_on_the_results": {"notes_with_values_in_HSE06_unless_they_name_another_method": ["In r²SCAN the curves leave out one or more points at or between the minima, from where the energy or slope breaks from their trend, so barriers beyond that are less sure."]}, "run_times": ["HSE06 relaxation and search for lower electronic states in our DFT code, 3 runs (216 atoms): 19 to 35 s each on one H200.", "HSE06 in our DFT code: both charges' relaxations, the points of both curves, and the searches for lower electronic states (216 atoms): 191 s on one H200.", "HSE06 relaxation of the perfect supercell, and band edges in the primitive cell, in our DFT code (216 atoms): 9 s on one H200.", "HSE06 electron–phonon couplings with the band edges in our DFT code (216 atoms): 102 s on one H200.", "DD-r²SCAN in our DFT code: both charges' relaxations, the points of both curves, and the searches for lower electronic states (216 atoms): 201 s on one H200.", "DD-r²SCAN relaxation of the perfect supercell, and band edges in the primitive cell, in our DFT code (216 atoms): 15 s on one H200.", "HISS in our DFT code: both charges' relaxations, the points of both curves, and the searches for lower electronic states (216 atoms): 221 s on one H200.", "HISS relaxation of the perfect supercell, and band edges in the primitive cell, in our DFT code (216 atoms): 27 s on one H200.", "r²SCAN in our DFT code: both charges' relaxations, the points of both curves, and the searches for lower electronic states (216 atoms): 1,346 s on 32 vCPUs (AMD EPYC).", "r²SCAN relaxation of the perfect supercell, and band edges in the primitive cell, in our DFT code (216 atoms): 27 s on 32 vCPUs (Intel Xeon)."]}